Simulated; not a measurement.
{"formula": "Ag3Bi3TiS8", "space_group": "R-3m", "property": "phonon spectrum", "method": {"name": "harmonic phonons by finite displacements in r²SCAN", "program": "Our DFT code for the forces and phonopy 4.13 for the interpolation, with our own scripts for the force constants and sums", "known_error": "In our tests of r²SCAN, 11 of 136 crystals with a measured structure had an imaginary mode, and in 7 crystals whose lowest mode was at 20i to 73i cm⁻¹, VASP's lay within 9 cm⁻¹ of it."}, "notes": ["The force constants are from frozen waves at 4 distinct wavevectors, on a superlattice that is at least 15 Å across.", "The LO–TO splitting is from Born charges and ε∞ found by perturbation theory in our DFT code with r²SCAN.", "The zone's boundary is listed only where a wave doubles the cell.", "The dispersion's lines are in the reciprocal axes of the conventional cell, and run from Γ up to the wave that doubles the primitive cell. A point with * is interpolated, which is least sure for the lowest branches, and can make a real mode imaginary. At ζ = 0 the longitudinal modes have their shift for that direction.", "A negative frequency is an imaginary one.", "Wavevectors q are in the reciprocal axes of the conventional cell.", "The vibrations are calculated without spin–orbit coupling, which can shift them with such heavy atoms.", "The remaining notes are on the crystal's structure and ground state.", "r²SCAN puts Cu's and Ag's filled d levels too high, so such a compound's gap is typically 0.6 to 1.1 eV too narrow, and can close."], "caution": "Some of these results are doubtful; see the notes after them.", "structure": {"cell": {"a": 7.88, "c": 19.103}, "sites": [["Ag", "9d", 0.5, 0, 0.5], ["Bi", "9e", 0.5, 0, 0], ["Ti", "3a", 0, 0, 0], ["S", "6c", 0, 0, 0.2455], ["S", "18h", 0.1483, 0.8517, 0.0756]], "relaxed_in": "r²SCAN", "starting_structure": "a calculated one from the Alexandria database"}, "values": {"has_imaginary_modes": true, "most_imaginary_frequency_cm-1": -57, "most_imaginary_at": "q = (0, 0, 3/2)", "highest_frequency_cm-1": 286, "optical_frequencies_at_gamma_cm-1": [-46, -46, 32, 38, 38, 48, 48, 51, 51, 60, 60, 63, 63, 69, 69, 71, 86, 114, 137, 137, 149, 151, 151, 192, 192, 199, 199, 201, 201, 204, 205, 205, 209, 216, 216, 244, 244, 257, 267, 267, 267, 282], "frequencies_at_zone_boundary_cm-1": {"q = (0, 0, 3/2)": [-57, -57, 24, 24, 37, 44, 48, 48, 49, 49, 56, 63, 63, 66, 66, 69, 69, 73, 81, 85, 88, 88, 94, 122, 141, 141, 158, 201, 201, 212, 212, 212, 215, 217, 217, 227, 227, 230, 230, 234, 259, 263, 263, 279, 286], "q = (1/2, 0, 1/2)": [22, 26, 28, 30, 37, 40, 43, 54, 58, 58, 62, 63, 65, 65, 69, 73, 75, 88, 90, 94, 100, 106, 106, 120, 138, 153, 157, 196, 201, 207, 212, 214, 221, 224, 225, 231, 236, 240, 248, 249, 254, 256, 259, 279, 280], "q = (0, 1/2, 1)": [26, 27, 34, 36, 41, 44, 50, 52, 56, 59, 60, 62, 64, 74, 77, 87, 88, 92, 95, 111, 115, 122, 123, 150, 153, 171, 185, 190, 191, 197, 201, 208, 209, 221, 226, 226, 234, 238, 241, 249, 253, 260, 260, 268, 278]}, "dispersion_cm-1": {"(ζ, 0, 0)": {"ζ = 0": [-46, 0, 0, 0, 32, 33, 38, 47, 48, 48, 51, 59, 60, 61, 63, 63, 69, 71, 86, 114, 136, 137, 141, 149, 151, 192, 192, 194, 199, 199, 201, 204, 205, 205, 209, 216, 216, 227, 244, 257, 267, 267, 267, 269, 282], "ζ = 3/4*": [-19, 32, 33, 37, 40, 44, 49, 50, 56, 58, 62, 63, 66, 67, 68, 72, 74, 85, 89, 99, 100, 125, 127, 130, 159, 159, 164, 168, 175, 191, 205, 212, 216, 217, 224, 227, 233, 235, 240, 245, 260, 260, 266, 277, 282], "ζ = 1*": [-54, -54, 19, 19, 35, 45, 46, 46, 50, 51, 51, 62, 62, 62, 65, 65, 67, 67, 79, 89, 102, 104, 104, 128, 143, 143, 166, 198, 198, 210, 212, 212, 212, 215, 215, 218, 218, 233, 237, 237, 261, 265, 265, 280, 285], "ζ = 3/2": [26, 27, 34, 36, 41, 44, 50, 52, 56, 59, 60, 62, 64, 74, 77, 87, 88, 92, 95, 111, 115, 122, 123, 150, 153, 171, 185, 190, 191, 197, 201, 208, 209, 221, 226, 226, 234, 238, 241, 249, 253, 260, 260, 268, 278]}, "(ζ, ζ, 0)": {"ζ = 0": [-46, 0, 0, 0, 32, 33, 38, 47, 48, 48, 51, 59, 60, 61, 63, 63, 69, 71, 86, 114, 136, 137, 141, 149, 151, 192, 192, 194, 199, 199, 201, 204, 205, 205, 209, 216, 216, 227, 244, 257, 267, 267, 267, 269, 282], "ζ = 1/3*": [28, 28, 38, 40, 44, 46, 46, 52, 54, 57, 59, 64, 65, 70, 73, 82, 95, 97, 102, 112, 118, 125, 128, 135, 142, 157, 170, 171, 180, 192, 205, 209, 221, 221, 226, 236, 238, 244, 248, 248, 255, 255, 265, 266, 279], "ζ = 1/2": [26, 27, 34, 36, 41, 44, 50, 52, 56, 59, 60, 62, 64, 74, 77, 87, 88, 92, 95, 111, 115, 122, 123, 150, 153, 171, 185, 190, 191, 197, 201, 208, 209, 221, 226, 226, 234, 238, 241, 249, 253, 260, 260, 268, 278]}, "(0, 0, ζ)": {"ζ = 0": [-46, -46, 0, 0, 0, 32, 38, 38, 48, 48, 51, 51, 60, 60, 63, 63, 69, 69, 71, 97, 114, 137, 137, 149, 151, 151, 192, 192, 199, 201, 201, 203, 204, 205, 205, 216, 216, 218, 244, 244, 267, 267, 267, 278, 282], "ζ = 3/4*": [-51, -51, 15, 15, 33, 41, 44, 44, 47, 52, 52, 57, 61, 61, 65, 65, 66, 66, 76, 92, 107, 117, 117, 134, 144, 144, 176, 196, 196, 207, 207, 207, 208, 213, 213, 217, 217, 230, 240, 240, 262, 266, 266, 280, 284], "ζ = 3/2": [-57, -57, 24, 24, 37, 44, 48, 48, 49, 49, 56, 63, 63, 66, 66, 69, 69, 73, 81, 85, 88, 88, 94, 122, 141, 141, 158, 201, 201, 212, 212, 212, 215, 217, 217, 227, 227, 230, 230, 234, 259, 263, 263, 279, 286]}}, "density_of_states": {"bin_width_cm-1": 20, "percent_of_modes": [1, 8, 13, 13, 6, 6, 5, 5, 4, 4, 8, 10, 8, 7, 1], "percent_imaginary": 0.5}, "mean_frequency_cm-1": null, "zero_point_energy_meV_per_atom": null, "vibrational_entropy_J_per_K_mol_atoms": null, "isochoric_heat_capacity_J_per_K_mol_atoms": null}, "ground_state": {"method": "r²SCAN", "program": "our DFT code", "energy_above_hull_meV_per_atom": 30, "magnetic_order": "none"}, "notes_on_the_results": {"notes": ["There are imaginary modes at 2 of the 4 wavevectors that were calculated. The lowest calculated mode is 57i cm⁻¹ at q = (0, 0, 3/2). It has 63% of its kinetic energy on S, 24% on Bi and 13% on Ti, and moves the atoms mostly perpendicular to c. So the crystal would distort at 0 K, unless zero-point motion prevents it. Heat can make such a structure stable, which harmonic phonons can't show.", "The optical frequencies at Γ are without the shift of the longitudinal modes, which takes none above the highest.", "The sums over the modes don't count as values, since they need every mode to be real. With every imaginary mode, which is 0.5% of all, taken as a real one of the same size, the sums over the zone give a mean frequency of 140 cm⁻¹, a zero-point energy of 26.1 meV per atom, and at 298 K an entropy of 40.9 and a heat capacity of 23.7 J/(K·mol of atoms)."]}, "run_times": {"this_property": ["Our DFT code, r²SCAN single point (15 atoms, 6×6×6 k-mesh): 30 s on 4 vCPUs (AMD EPYC).", "Our DFT code, r²SCAN single point, 49 runs: from 31 s (15 atoms, 6×6×6 k-mesh) to 88 s (30 atoms, 108 k-points) on 16 vCPUs (AMD EPYC), summing to 52 min.", "Our DFT code, r²SCAN DFPT permittivity and Born charges with their ground state (15 atoms, 5×5×5 k-mesh, 7×7×7 k-mesh for the density and further k-points of its own for the field's response): 85 s on 16 vCPUs (AMD EPYC).", "phonopy, phonon spectrum and thermal properties from given force constants (15 atoms): 2 s on 4 vCPUs (AMD EPYC).", "phonopy, phonon density of states from given force constants (15 atoms): 2 s on 4 vCPUs (AMD EPYC).", "phonopy, phonon dispersion from given force constants (15 atoms): 2 s on 4 vCPUs (AMD EPYC).", "Together these used 14 vCPU-hours."]}}